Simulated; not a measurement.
{"formula": "AgPtH2Cl8", "space_group": "C2/m", "property": "orbital make-up of the electronic states", "method": {"name": "r²SCAN+rVV10, with Löwdin's projections of the states", "program": "our DFT code", "known_error": "In our tests on 61 crystals, our DFT code and VASP agreed within 0.05 eV on a centre and 1 point on a share nine times in ten, but another choice of orbitals often changes a share by 10 to 60% of itself, and typically moves a centre by 0.1 eV, or by 0.3 for an early metal's d and 0.7 for a metal's p."}, "notes": ["Our DFT code projects the states on free atoms' orbitals, made orthogonal by Löwdin's method, and our own script averages over energy, so counts and shares are approximate.", "A shell's centre is the mean energy of the middle 80% of its filled states, over all its element's atoms, and its marks are the means around their 10% and 90% points. Its count includes its share of the bonds, so a formally empty shell has one too.", "Energies are from the valence-band top, and states are counted down to −12 eV, or −17 for Cl 3p. A shell may have gaps between its marks, so its centre is a mean and needn't be a level. Weight in a distant band can pull a mark far out, and the centre too.", "The shares of the highest filled and the lowest empty state are means over any states that are degenerate with them. Those within 0.3 eV can differ, since a flatter band nearby can outweigh that state.", "The rest of the states lies in shells that aren't named, such as most elements' outer s, or in no orbital, as between the atoms. Most metals' empty p shells aren't projected on, so their neighbours' counts and shares take in part of that weight.", "These states are calculated without spin–orbit coupling, which would split Pt 5d.", "The remaining notes are on the crystal's structure and ground state.", "Without a U, the gap in r²SCAN+rVV10 of a compound with moments on an open d shell can be several times too narrow.", "r²SCAN+rVV10 can choose the wrong magnetic order, or give one to a crystal that really has none."], "values": {"filled_shells": {"Ag 4d": {"electrons_per_atom": 9.5, "centre_eV": -3.34, "lower_mark_eV": -5.0, "upper_mark_eV": -1.3}, "Pt 5d": {"electrons_per_atom": 8.0, "centre_eV": -3.87, "lower_mark_eV": -5.8, "upper_mark_eV": -0.8}, "H 1s": {"electrons_per_atom": 0.4, "centre_eV": -5.35, "lower_mark_eV": -5.7, "upper_mark_eV": -4.2}, "Cl 3p": {"electrons_per_atom": 5.3, "centre_eV": -2.43, "lower_mark_eV": -5.4, "upper_mark_eV": -0.6}}, "shares_within_0.3_eV_of_the_valence_band_top_percent": {"Cl 3p": 81, "Pt 5d": 16, "Ag 4d": 3, "the rest": 1}, "shares_within_0.3_eV_of_the_conduction_band_bottom_percent": {"Cl 3p": 62, "Ag 4d": 36, "the rest": 2}, "shares_of_the_highest_filled_state_percent": {"Cl 3p": 80, "Pt 5d": 20}, "shares_of_the_lowest_empty_state_percent": {"Cl 3p": 60, "Ag 4d": 38, "Pt 5d": 1, "the rest": 2}}, "structure": {"cell": {"a": 9.623, "b": 7.772, "c": 7.045, "beta": 91.72}, "sites": [["Ag", "2a", 0, 0, 0], ["Pt", "2c", 0, 0, 0.5], ["H", "4i", 0.2855, 0, 0.8002], ["Cl", "4i", 0.2428, 0, 0.5053], ["Cl", "4i", 0.3008, 0, 0.9873], ["Cl", "8j", 0.0016, 0.2105, 0.7348]], "relaxed_in": "r²SCAN+rVV10", "starting_structure": "a calculated one from the Alexandria database"}, "ground_state": {"method": "r²SCAN+rVV10", "program": "our DFT code", "energy_above_hull_meV_per_atom": 10, "magnetic_order": "antiferromagnetic"}, "notes_on_the_results": {"notes": ["The remaining notes are on the crystal's structure and ground state.", "The crystal's relaxation began in space group P-1 with 12 atoms in the primitive cell, and ended within 0.03 Å of the higher symmetry of space group C2/m."]}, "run_times": {"this_property": ["Our DFT code, r²SCAN+rVV10 single point with density of states (24 atoms, 80 k-points, 441-point k-mesh for the density of states, spin-polarised): 3.3 min on 16 vCPUs (Intel Xeon)."]}}